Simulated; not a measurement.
{"formula": "Y6AlTe3Se2", "space_group": "C2/m", "property": "optical response and colour of a metal", "method": {"name": "r²SCAN+rVV10", "program": "dft", "known_error": "In our tests on 21 metals, its reflectance near 633 nm missed the measured one by 4 percentage points in the median, but by 19 to 28 in copper, TiN and AuAl₂, and in an earlier test by 38 in VN."}, "notes": ["The spectrum is that of independent particles, without local fields or spin–orbit coupling. The free electrons' damping isn't calculated, but taken as 0.1 eV. The transitions between bands are smeared by 0.1 eV, and their lifetimes, which would smooth peaks and dips, are left out.", "A reflectance is a flat surface's at normal incidence, and the colour is that of its mirror reflection in daylight. They and ε are means over polarisations. The film is free-standing and has that mean ε, and the sunlight is AM1.5G. The sphere is far smaller than the wavelength, and a value for a range is a mean over photon energy. The dip is the lowest clear local minimum from 390 to 750 nm, and its place is only rough.", "The lowest plasmon is taken as the first energy at which ε₁ rises through zero with an ε₂ under 2, or under 5 if that zero is sharp. The strongest peak of energy loss can lie far higher. Over 8 eV ε₁ often grazes zero, so the plasmon can be many eV wide, and another zero could have counted. Its energy hasn't been tested against measurement."], "structure": {"cell": {"a": 18.633, "b": 4.177, "c": 8.602, "beta": 104.76}, "sites": [["Y", "4i", 0.1588, 0, 0.0946], ["Y", "4i", 0.1722, 0, 0.5667], ["Y", "4i", 0.496, 0, 0.7637], ["Al", "2a", 0, 0, 0], ["Te", "2c", 0, 0, 0.5], ["Te", "4i", 0.3307, 0, 0.1699], ["Se", "4i", 0.3318, 0, 0.6651]], "relaxed_in": "r²SCAN+rVV10", "starting_structure": "a calculated one from the Alexandria database"}, "values": {"unscreened_plasma_energy_of_free_electrons_eV": 3.24, "least_unscreened_plasma_energy_over_polarisations_eV": 2.29, "polarisation_of_plasmon_and_onset": "in the direction in which the crystal conducts best", "lowest_plasmon_eV": 15.64, "interband_onset_eV": null, "reflectance_percent": {"450 nm": 27, "550 nm": 32, "633 nm": 36, "650 nm": 37}, "permittivity_at_633_nm": {"ε1": 0.63, "ε2": 7.6}, "dip_in_reflectance": {"wavelength_nm": 400, "reflectance_percent": 23}, "interband_ε2": {"0.5 eV": 29, "0.75 eV": 14, "1 eV": 15, "1.25 eV": 16, "1.5 eV": 11, "2 eV": 7.5, "3 eV": 4.8, "5 eV": 7.8}, "colour_CIELAB": {"L*": 64, "a*": 2, "b*": 8, "C*": 8}, "sunlight_absorbed_by_an_opaque_piece_percent": 55, "daylight_through_a_10_nm_film_percent": 52, "width_of_hyperbolic_range_eV": 0.0, "absorption_of_a_small_sphere_in_water_um2_per_um3": {"400 to 700 nm": 24, "700 to 1350 nm": 12}, "mean_interband_ε2_from_800_to_2500_nm": 16}, "ground_state": {"method": "r²SCAN+rVV10", "program": "dft", "energy_above_hull_meV_per_atom": 49, "magnetic_order": "none"}, "notes_on_the_results": {"notes": ["The free electrons' plasma energy is 3.24 eV (3.7 along b, 3.5 at 38° from a and 2.3 at 24° from c). The plasmon is given for light polarised in the direction in which the crystal conducts best. That polarisation's ε₁ first rises through zero at 2.05 eV, but with an ε₂ of 5.3 that is too damped to count as a plasmon. The lowest zero that is sharp, or has little loss, is the plasmon at 15.64 eV.", "Up to 8 eV, the mean ε₂ of the transitions between bands has local peaks of 17 at 1.2 eV and 8.4 at 4.7 eV. For light polarised in the direction in which the crystal conducts best, the ε₂ of the transitions between bands is already over 1 at 0.3 eV, the lowest energy that is looked at, so no onset is given. A clear window, in which it stays under 1 just above the plasmon, is looked for only where the plasmon lies under 5 eV.", "At 633 nm, by axis, ε is −0.54 + 5.4i along b, 0.39 + 9.0i along c and 2.0 + 8.3i perpendicular to the bc plane. Depending on the polarisation, the reflectance runs from 33 to 41%, a contrast of 8 points.", "Between 0.5 and 5 eV, a small sphere of it in water absorbs with its most prominent peak at 2.80 eV, where its cross-section for each volume is 26 μm² per μm³ and ε is 1.8 + 5.3i for the polarisation that absorbs most. By 5 eV that cross-section has risen further, to 44. The sphere's plasmon needs ε₁ near −3.5 and a small ε₂.", "From 0.65 eV to 1.29 eV, ε₁ is negative for one polarisation and positive for another, and that is the widest of several such stretches. But to count as hyperbolic it has to be larger in size than ε₂ in both, and no such range is 0.05 eV wide. Within that stretch it comes nearest at 0.92 eV, where ε is −15 + 11i at 46° from a and 16 + 16i at 32° from c."]}, "run_times": {"this_property": ["r²SCAN+rVV10 single point with independent-particle optics (12 atoms, 192 k-points, 96-point k-mesh for the optics, 195 bands, k·p interpolation between the k-points): 83 s on 16 vCPUs (Intel Xeon)."]}}